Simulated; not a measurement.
{"formula": "AgCuFeO4", "space_group": "C2/m", "property": "band gap", "method": {"name": "HSE06, without phonons or spin–orbit coupling", "program": "dft", "known_error": "In our tests on 44 magnetic insulators of 3d metals, HSE06 missed the measured gap, mostly an edge of absorption, by 0.7 eV on average, and was usually too wide."}, "notes": ["Whether the gap is direct is judged in the zone of the magnetic cell, which is twice as large as the crystal's primitive cell and folds its bands.", "HSE06 can hold up moments and open a false gap in a compound that is really a metal, as many with one d electron or a mixed valence are.", "The remaining notes are on the crystal's structure and ground state.", "r²SCAN binds monovalent Cu in oxides too weakly against divalent Cu and the metal, by about 0.1 eV for each Cu atom in our test against measurement. So it makes Cu₂O unstable against CuO and Cu, though the real one is stable.", "r²SCAN+U can choose the wrong magnetic order, or give one to a crystal that really has none."], "values": {"band_gap_eV": 0.93, "gap_type": "indirect", "least_direct_gap_eV": 1.17, "sizes_of_the_largest_moments_within_atomic_spheres_μB": {"Fe": 3.38}}, "structure": {"cell": {"a": 11.475, "b": 5.745, "c": 5.504, "beta": 115.52}, "sites": [["Ag", "4i", 0.4018, 0, 0.6167], ["Cu", "2a", 0, 0, 0], ["Cu", "2c", 0, 0, 0.5], ["Fe", "4e", 0.25, 0.25, 0], ["O", "4i", 0.2441, 0, 0.2157], ["O", "4i", 0.2639, 0, 0.7959], ["O", "8j", 0.0391, 0.2071, 0.7846]], "relaxed_in": "r²SCAN+U (U = 2.5 eV on Fe)", "starting_structure": "a calculated one, made by putting other elements into a structure from the Materials Project or the Crystallography Open Database and relaxing it with the learned potential PET-OMat"}, "ground_state": {"method": "r²SCAN+U", "program": "dft", "energy_above_hull_meV_per_atom": 104, "band_gap_eV": 0.3, "magnetic_order": "antiferromagnetic"}, "notes_on_the_results": {"notes": ["The remaining notes are on the crystal's structure and ground state.", "The crystal's relaxation began in space group Imma with 14 atoms in the primitive cell, and didn't keep that symmetry."]}, "run_times": {"this_property": ["HSE06 single point with band energies, 4 runs (28 atoms, 24 k-points, spin-polarised): from 82 s (bands at 7 k-points) to 2.6 min (bands at 16 k-points) on 16 vCPUs (AMD EPYC), summing to 8.5 min.", "PBEsol+U single point, 2 runs (28 atoms, 15 k-points, spin-polarised): 16 s each on 4 vCPUs (AMD EPYC).", "PBEsol+U search for the lowest filling of the orbitals (28 atoms, 15 k-points, spin-polarised, light settings): 22 s on 4 vCPUs (AMD EPYC).", "Together these used 2.3 vCPU-hours."]}}